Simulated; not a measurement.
{"formula": "SrFe2In9", "space_group": "P6/mmm", "property": "Bader charges", "method": {"name": "r²SCAN, with Bader's analysis of the density", "program": "our DFT code", "known_error": "In our tests on over 100 crystals, our DFT code's and VASP's mean charges of an element differed by 0.01 e in the median, and by about 0.3 e at most, in perchlorates, where our DFT code's match a calculation with all the electrons."}, "notes": ["Sites are numbered by element in the order of the structure's list, and are given only where an element's atoms differ by 0.05 e or more.", "A Bader charge is not an oxidation state: in a salt it's usually smaller, and in an alloy it also counts how the atoms share the space.", "Our own script averages the atoms' charges, and gives any maximum of the density on a bond between two like atoms of a non-metal or metalloid to those atoms.", "Electrons between the atoms, as in an electride, count as an atom's unless the density has a maximum there.", "The remaining notes are on the crystal's structure and ground state.", "r²SCAN puts the magnetic metals Cr, Fe and Co too low in energy beside many of their compounds, so one that has been made can seem unstable, most of all where that element is among its competing phases.", "r²SCAN can give a metal moments that are too large, or that the real one lacks, and can choose the wrong order."], "structure": {"cell": {"a": 8.919, "c": 4.177}, "sites": [["Sr", "1a", 0, 0, 0], ["Fe", "2c", "1/3", "2/3", 0], ["In", "3f", 0.5, 0, 0], ["In", "6m", 0.2053, 0.4106, 0.5]], "relaxed_in": "r²SCAN", "starting_structure": "a guess, made by putting other elements into a structure that a learned potential had relaxed, and scaling its cell"}, "values": {"mean_charges_e": {"Sr": 1.41, "Fe": -0.21, "In": -0.11}, "charges_of_unlike_sites_e": {"In1": -0.01, "In2": -0.16}, "mean_basin_volumes_Å3": {"Sr": 23.8, "Fe": 15.3, "In": 25.9}}, "ground_state": {"method": "r²SCAN", "program": "our DFT code", "energy_above_hull_meV_per_atom": 95, "magnetic_order": "antiferromagnetic"}, "run_times": {"this_property": ["Our DFT code, r²SCAN single point with Bader charges (24 atoms, 180 k-points, spin-polarised): 85 s on 16 vCPUs (AMD EPYC)."]}}